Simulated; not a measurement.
{"formula": "RuIrO4", "space_group": "Cmmm", "property": "surface energy and work function", "of": {"face": "(1 1 0)", "terminations": ["O, with Ru at 0.86 Å beneath it as cut", "O, with Ir at 0.87 Å beneath it as cut"]}, "method": {"name": "r²SCAN on a slab", "program": "dft", "known_error": "In our r²SCAN tests on four faces of Fe and Ni, work functions were 0.25 to 1.0 eV too low, and Fe's mean surface energy matched measurement; other magnets' are untested."}, "notes": ["The slab was started in the crystal's magnetic order, and no other was tried at the face.", "The surface stress is rough: in our test on one face of a metal, it went from 0.8 to 1.9 N/m with the mesh and the thickness.", "The moments are sizes, for each element's outermost atoms, however deep those lie. Each is within a sphere whose radius is about 0.4 of its atom's shortest bond, so a change in that bond at the face changes the value by that alone.", "The cut breaks 7.1 Ir–O (1.96 Å) and 7.1 Ru–O (1.95 Å) bonds per nm², for the two new faces together.", "The slab's two sides differ, so its energy and stress are their means, and any pair of numbers is in the order of the terminations.", "The slab is bare and stoichiometric. A learned potential (PET-OMat) chose its cut and starting positions, from which r²SCAN relaxed it, with its middle held. A reconstruction may have been missed, and no other thickness was tried.", "The values leave out spin–orbit coupling.", "The remaining notes are on the crystal's structure and ground state.", "Without a U, r²SCAN can turn an insulating oxide or halide with moments into a metal.", "The magnetic orders were compared without spin–orbit coupling, which is strong on Ru, and can change which is lowest.", "r²SCAN can give a metal moments that are too large, or that the real one lacks, and can choose the wrong order."], "structure": {"cell": {"a": 6.344, "b": 6.348, "c": 3.137}, "sites": [["Ru", "2a", 0, 0, 0], ["Ir", "2c", 0.5, 0, 0.5], ["O", "4g", 0.307, 0, 0], ["O", "4j", 0, 0.1919, 0.5]], "relaxed_in": "r²SCAN", "starting_structure": "a calculated one from the Open Quantum Materials Database", "slab": {"atoms": 36, "thickness_A": 13.5, "surface_cell": {"a": 4.48, "b": 6.27, "gamma": 90.0}}}, "values": {"mean_surface_energy_J_per_m2": 2.08, "work_function_eV": [5.72, 6.08], "mean_tensile_surface_stress_averaged_over_directions_N_per_m": 2.2, "outer_atoms_move_out_from_slab_middle_A": [{"O": 0.08}, {"O": 0.09}], "moment_within_spheres_of_topmost_atoms_μB": [{"Ru": 0.94}, {"Ru": 0.61}], "their_moment_within_spheres_in_the_crystal_μB": [{"Ru": 0.51}, {"Ru": 0.51}]}, "ground_state": {"method": "r²SCAN", "program": "dft", "energy_above_hull_meV_per_atom": 0, "magnetic_order": "antiferromagnetic"}, "notes_on_the_results": {"notes": ["The remaining notes are on the crystal's structure and ground state.", "The crystal's relaxation began in space group P2/m with 6 atoms in the primitive cell, and ended within 0.03 Å of the higher symmetry of space group Cmmm."]}, "run_times": {"this_property": ["The learned potential PET-OMat, first guess at the structure, which DFT may not use (12 atoms): 8 s on 4 vCPUs (AMD EPYC).", "The learned potential PET-OMat, screening and relaxations of candidate slabs, 3 runs (at most 96 atoms): from 64 s (1 face) to 5.2 min (13 faces) on 16 vCPUs (AMD EPYC), summing to 7.7 min.", "r²SCAN relaxation in a fixed cell, 3 runs (spin-polarised, cell with vacuum): from 1.8 min (48 atoms, 36 k-points, 7 steps) to 2.8 min (36 atoms, 54 k-points, 6 steps) on 16 vCPUs (Intel Xeon), summing to 7.2 min.", "r²SCAN single point, 6 runs (spin-polarised): from 60 s (12 atoms, 1,701 k-points) to 3.9 min (48 atoms, 81 k-points, cell with vacuum) on 16 vCPUs (Intel Xeon), summing to 14 min.", "Together these used 7.7 vCPU-hours.", "These runs were for 3 cuts of its faces together."]}}